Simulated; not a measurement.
{"material": "amorphous Hf₅₄Si₃₃Al₁₃ oxide", "nominal_atomic_percent": {"Al": 4.43, "Hf": 18.4, "O": 65.93, "Si": 11.24}, "how_its_cells_were_made": "The learned potential PET-MAD-S 1.6 cooled 6 melts of about 98 atoms (starting temperature 3900 to 4500 K) at 86 to 99 K/ps, with its pressure corrected to DFT's, to 45% of their starting temperature, and then to 300 K in a few ps. VASP, in r²SCAN+rVV10 without spin, then relaxed each glass's atoms and volume at 0 K. Springs kept the hot anions from pairing. So fast a quench leaves more disorder than a real glass has, and the composition may really crystallise or unmix.", "cells": 6, "density": {"method": "The volume that VASP's r²SCAN+rVV10 gave after the learned potential's quench.", "known_error": "It was 4% from the measured density (root mean square) in 45 oxide glasses and dense films.", "g_per_cm3": 5.97}, "thermal_conductivity": {"method": "Calculated by the harmonic theory of Allen and Feldman, in r²SCAN+rVV10 without spin, by our plane-wave PAW DFT code. That relaxed each cell's atoms again at its volume, to 0.003 eV/Å, and found its force constants by perturbation theory, at 500 eV and Γ. They were interpolated to 4×4×4 wavevectors, with the long-ranged forces of the Born charges. A mode's diffusivity sums its couplings to the others by the heat flux, and we gave that sum's delta function a Gaussian's standard deviation of 1.2 to 1.3 meV, which is four spacings of the lower half of the modes. The modes have Bose–Einstein statistics, and the structure is frozen at every temperature. Anharmonicity, the long free paths of sound waves, any electrons' heat and a film's interfaces are left out.", "known_error": "It usually reads low, and it failed its check on films. For about 55 bulk oxide glasses at room temperature, it gave a median 0.8 of the measured value, and 0.65 to 1.1 for eight in ten. About a quarter of those were measured as diffusivities, which we multiplied by our own heat capacities. For 19 oxide and nitride films the median was 0.8 too, but that range was 0.5 to 1.6, and it predicted the changes between one laboratory's films no better than assuming none. In–Zn and In–Ga–Zn oxides read 0.45 to 0.75, and no oxide of Hf or Zr could be checked. Other temperatures are nearly unchecked, and the cold values can be much lower still, as Si₃N₄'s was at 100 K.", "numerical_tests": "In tests on three to fourteen oxide cells each, other k-points, a higher cutoff or HSE06 moved the value at 300 K by under 2%. Twice the atoms moved Al₂O₃'s by 2%, and SiO₂'s by −1 ± 8%. VASP's force constants, with our own sum, agreed within 3% in two cells.", "at_300_k_w_per_m_k": 0.633, "its_standard_error_over_the_cells": 0.02, "by_cell_at_300_k_w_per_m_k": {"1": 0.621, "2": 0.644, "3": 0.551, "4": 0.663, "5": 0.689, "6": 0.63}, "thermal_diffusivity_at_300_k_mm2_per_s": 0.295, "by_temperature_w_per_m_k": {"100 K": 0.325, "150 K": 0.44, "200 K": 0.524, "250 K": 0.586, "300 K": 0.633, "400 K": 0.696, "500 K": 0.733, "600 K": 0.757}}, "minimum_thermal_conductivity": {"method": "Cahill and Pohl's formula, for comparison, with the speeds of sound from Voigt's averages of VASP's r²SCAN+rVV10 elastic constants. For those a learned potential proposed how the ions follow a strain.", "known_error": "For about 75 oxides and nitrides, the value at 300 K was a median 1.0 times the measured one, and 0.7 to 1.6 for eight in ten. Such cells' Young's moduli average about a fifth under the measured ones, so the speeds are probably a tenth low.", "longitudinal_and_transverse_speeds_km_per_s": [4.71, 2.59], "at_300_k_w_per_m_k": 0.89, "at_high_temperature_w_per_m_k": 0.98}, "thermodynamics": {"method": "Our harmonic sums over the same r²SCAN+rVV10 modes of our DFT code, at constant volume.", "known_error": "They weren't checked against measurements. They leave out anharmonicity, expansion, the glass transition and the configurational entropy.", "heat_capacity_j_per_g_k": {"100 K": 0.144, "150 K": 0.217, "200 K": 0.276, "250 K": 0.323, "300 K": 0.359, "400 K": 0.411, "500 K": 0.443, "600 K": 0.463}, "vibrational_entropy_at_300_k_j_per_k_and_mole_of_atoms": 17.8, "zero_point_energy_mev_per_atom": 82.4}, "vibrations": {"method": "Our sums over the same harmonic r²SCAN+rVV10 modes and Allen–Feldman diffusivities of our DFT code, with the cells pooled. A participation ratio is 1 where all atoms share a mode's energy equally.", "known_error": "They weren't checked against measurements. In four cells of various glasses, VASP's wavenumbers agreed within about 5 cm⁻¹ (root mean square). So small a cell describes the lowest band poorly, and overstates a localised mode's participation ratio.", "columns": ["per cent of the modes", "their mean diffusivity in mm²/s", "per cent of the conductivity at 300 K", "their mean participation ratio at Γ", "per cent of the infrared intensity at Γ, by the Born charges of every cell"], "by_wavenumber_per_cm": {"0 to 100": [8.7, 0.545, 23.2, 0.21, 0.5], "100 to 200": [15.8, 0.345, 25.7, 0.3, 2.8], "200 to 300": [14.1, 0.262, 16.2, 0.38, 7.7], "300 to 400": [13.0, 0.249, 12.7, 0.35, 11.3], "400 to 500": [11.7, 0.221, 8.8, 0.32, 13.9], "500 to 600": [9.9, 0.22, 6.3, 0.27, 12.9], "600 to 700": [6.9, 0.203, 3.3, 0.23, 8.9], "700 to 800": [4.8, 0.143, 1.3, 0.15, 6.5], "800 to 900": [4.5, 0.137, 0.9, 0.12, 10.9], "900 to 1000": [5.2, 0.152, 0.9, 0.13, 10.5], "1000 to 1100": [4.1, 0.194, 0.7, 0.1, 10.0], "1100 to 1200": [1.3, 0.167, 0.1, 0.04, 4.1], "1200 to 1300": [0.1, 0.011, 0.0, 0.02, 0.1]}}, "dielectric_response": {"method": "Perturbation theory in r²SCAN+rVV10 by our DFT code, on a shifted 2×2×2 mesh, with the ions' part from the harmonic modes at Γ. One soft mode can dominate that part in a cell, so these are medians over every cell.", "known_error": "These weren't themselves checked against measurements. In 356 oxide cells both constants were a median 2% above those of a method in VASP, whose static constant erred by about 25% against measured oxides. That one was 1.6 to 1.8 times too high for five of nine films with much La or Zr, and only 0.4 to 0.6 of the four highest measured constants, those of Nb₂O₅, SrTa₂O₆, LaLuO₃ and a bismuth borate.", "electronic_dielectric_constant": 3.28, "static_dielectric_constant": 11.3, "mean_born_charges_e": {"Al": 2.89, "Hf": 4.66, "O": -2.08, "Si": 3.43}}, "run_times": ["r²SCAN+rVV10 relaxation, perturbation theory with a field and Allen–Feldman sums in our DFT code, 6 runs (97 to 102 atoms): 563 to 719 s each on 16 vCPUs (AMD EPYC)."]}